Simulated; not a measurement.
{"formula": "Ag2Mo2O7", "space_group": "P-1", "property": "the electronic and static permittivities, Born charges and optical vibrations at Γ", "method": {"name": "the dielectric response, starting from the crystal as relaxed in HSE06+D3", "program": "our DFT code", "run_in": "HSE06+D3", "as_run": ["Our DFT code calculated the response to a field and the vibrations at Γ by perturbation theory in HSE06+D3, for the relaxed crystal. The force constants come from a coarser k-mesh than usual, and are corrected by the change that r²SCAN shows between the two."], "by_quantity": ["birefringence: HSE06+D3, of the electrons alone, at long wavelengths; in size", "refractive index: HSE06+D3, of the electrons alone, at long wavelengths"], "in_general": "Perturbation theory gives the electronic permittivity and, except in most magnets, the Born charges. Where it can't take the ground state's functional, another stands in. Harmonic vibrations give the ions' part. Against measurements, r²SCAN's electronic permittivity was typically 5% off (HSE06's 2%), at worst 31% high or 66% low, and the top frequency 3%. Across 120 crystals, r²SCAN's static permittivity was typically 4% off below 20, and 21% above. Our DFT code gives the electrons' response and force constants. A repeat uses VASP. Our own scripts take slopes where runs give only forces or Berry phases, impose symmetry and sum rules, find the modes, and apply Gonze and Lee's formulas."}, "notes": ["Our DFT code calculated the response to a field and the vibrations at Γ by perturbation theory in HSE06+D3, for the relaxed crystal. The force constants come from a coarser k-mesh than usual, and are corrected by the change that r²SCAN shows between the two."], "structure": {"cell": {"a": 6.025, "b": 7.528, "c": 7.637, "alpha": 110.98, "beta": 92.78, "gamma": 113.25}, "sites": [["Ag", "2i", 0.2103, 0.214, 0.2276], ["Ag", "2i", 0.231, 0.7351, 0.5417], ["Mo", "2i", 0.2409, 0.7273, 0.0426], ["Mo", "2i", 0.3292, 0.3283, 0.7499], ["O", "2i", 0.0755, 0.3821, 0.8948], ["O", "2i", 0.1429, 0.7528, 0.841], ["O", "2i", 0.1644, 0.0615, 0.6703], ["O", "2i", 0.2504, 0.3937, 0.5684], ["O", "2i", 0.3583, 0.6385, 0.2659], ["O", "2i", 0.3722, 0.9827, 0.2168], ["O", "2i", 0.4948, 0.3354, 0.0321]], "relaxed_in": "HSE06+D3", "starting_structure": "a measured one from the Crystallography Open Database"}, "values": {"electronic_permittivity": 4.6, "static_permittivity": 15.7, "refractive_index": 2.144, "birefringence": 0.169, "lowest_optical_vibration_at_Γ_in_cm⁻¹": 41, "highest_vibration_at_Γ_without_the_longitudinal_shift_in_cm⁻¹": 981, "highest_vibration_at_Γ_with_the_longitudinal_shift_in_cm⁻¹": 1003}, "notes_on_the_results": {"notes": ["Electronic permittivity ε∞, with the ions held: principal values of 4.28, 4.50 and 5.01, with a mean of 4.60. Well below the gap and above the vibrations, the mean gives a refractive index of 2.144, and the birefringence is 0.169.", "Born charges in e, as means over directions, with their range over an element's sites: Ag +1.40 to +1.48, Mo +5.53 to +5.74, O −2.68 to −1.50.", "Static permittivity, with the ions free and the cell held: principal values of 9.91, 15.5 and 21.5, with a mean of 15.7. Of the 11.1 that the ions add to the mean, 2.46 comes from the vibration at 65 cm⁻¹ (kinetic energy 69% Ag, 17% Mo and 14% O), 1.27 from that at 222 cm⁻¹ (82% O and 14% Mo) and 0.98 from that at 43 cm⁻¹ (93% Ag). The polar vibrations' mean frequency, weighted by what each adds and taken over inverse squares, is 81 cm⁻¹.", "Optical vibrations at Γ, without the longitudinal shift, run from 41 to 981 cm⁻¹, and number 63. The lowest one's kinetic energy is 95% Ag, and the highest one's 89% O and 11% Mo. With the field that a long polar wave brings, the highest frequency in any direction is 1003 cm⁻¹."]}, "run_times": {"this_calculation": ["Our DFT code, HSE06+D3 DFPT Γ-point phonons with their ground state (22 atoms, 18 k-points): 14 min on 16 vCPUs (AMD EPYC).", "Our DFT code, r²SCAN DFPT Γ-point phonons with their ground state, 2 runs (22 atoms): 41 s (18 k-points) and 2.6 min (64 k-points) on 16 vCPUs.", "Our DFT code, HSE06 single point (22 atoms, 18 k-points): 17 s on 16 vCPUs (AMD EPYC).", "Our DFT code, HSE06 DFPT permittivity and Born charges with their ground state (22 atoms, 18 k-points): 8.2 min on 16 vCPUs (Intel Xeon).", "Together these used 6.8 vCPU-hours."]}}